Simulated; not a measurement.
{"formula": "BaAuInGe2", "space_group": "I4mm", "property": "relaxed structure and formation energy", "method": {"name": "r²SCAN", "program": "our DFT code", "known_error": "On alloys and other crystals with few anions or none in our tests, it missed measured formation enthalpies by 0.05 eV per atom and volumes by 1.5% on average. Its competing phases and elements may have used any of our builds. Put on one zero, their energies agreed within 0.13 meV per atom in nine of ten, but about one magnetic run in fifty ended in another state."}, "notes": ["A learned potential took the relaxation's first steps, and DFT finished it. No distortion of lower symmetry was looked for, except any that an order of spins or orbitals brings, so the crystal may be unstable against one.", "The values with spin–orbit coupling rest on a further run, with no atom moved. All the others leave it out. In our tests on six compounds, our DFT code and VASP differed by 0.01 eV per atom on average in the coupling's effect on the formation energy.", "The hull is built from a list of measured and predicted phases of these elements, in the same method. Most of those were relaxed by a learned potential and then loosely by DFT, which in a few left the potential's cell as it was.", "In our tests the cohesive energies of 22 transition metals missed by 0.4 eV per atom on average, and a compound carries its elements' errors in proportion.", "The states at the Fermi level are averaged over about 0.1 eV.", "The formation energy is relative to bcc Ba, fcc Au, tetragonal In and diamond Ge.", "Our list of phases has no other structure of this formula, so none was compared."], "values": {"formation_energy_eV_per_atom": -0.491, "energy_above_hull_meV_per_atom": 57, "cohesive_energy_eV_per_atom": 3.61, "band_gap_eV": 0.0, "states_at_fermi_level_per_eV_per_atom": 0.32, "unenhanced_sommerfeld_coefficient_mJ_per_K2_per_mol_of_atoms": 0.75, "density_g_per_cm3": 8.0, "volume_Å3_per_atom": 24.66, "magnetic_order": "none", "formation_energy_with_spin_orbit_eV_per_atom": -0.503, "band_gap_with_spin_orbit_eV": 0.0, "states_at_fermi_level_with_spin_orbit_per_eV_per_atom": 0.32, "dimensions_of_bonding": 3, "is_polar": true, "nearest_neighbours_Å": {"Au–Ge": 2.64, "Au–In": 2.77, "Ba–Ge": 3.56}, "neighbours": {"Ba": "8 Ge (4 at 3.56 and 4 at 3.65 Å), 4 In at 3.61 Å and 5 Au (4 at 3.71 and 1 at 3.87 Å)", "Au": "4 Ge at 2.64 Å, 1 In at 2.77 Å and 5 Ba (4 at 3.71 and 1 at 3.87 Å)", "In": "1 Au at 2.77 Å, 4 Ge at 2.82 Å and 4 Ba at 3.61 Å", "Ge": "2 Au at 2.64 Å, 2 In at 2.82 Å, 4 Ge at 3.38 Å and 4 Ba (2 at 3.56 and 2 at 3.65 Å)"}, "lowest_mixture_of_other_formulas": [{"formula": "BaAuIn2Ge", "space_group": "I4mm", "share_of_atoms": 0.337, "formation_energy_eV_per_atom": -0.601, "structure_is_from": "OQMD"}, {"formula": "Ba4Au3Ge20", "space_group": "Pm-3n", "share_of_atoms": 0.321, "formation_energy_eV_per_atom": -0.365, "structure_is_from": "the Materials Project"}, {"formula": "Ba2AuGe3", "space_group": "Fmmm", "share_of_atoms": 0.19, "formation_energy_eV_per_atom": -0.731, "structure_is_from": "OQMD"}, {"formula": "BaAu3In3", "space_group": "Pmmn", "share_of_atoms": 0.152, "formation_energy_eV_per_atom": -0.584, "structure_is_by_analogy": true}], "energy_above_that_mixture_meV_per_atom": 57}, "structure": {"cell": {"a": 4.786, "c": 10.767}, "sites": [["Ba", "2a", 0, 0, 0], ["Au", "2a", 0, 0, 0.3595], ["In", "2a", 0, 0, 0.6172], ["Ge", "4b", 0, 0.5, 0.2557]], "relaxed_in": "r²SCAN", "before_relaxation": {"source": "a calculated one from the Open Quantum Materials Database", "space_group": "I4mm", "cell": {"a": 4.829, "c": 10.896}, "sites": [["Ba", "2a", 0, 0, 0], ["Au", "2a", 0, 0, 0.3602], ["In", "2a", 0, 0, 0.617], ["Ge", "4b", 0, 0.5, 0.2554]]}}, "notes_on_the_results": {"notes": ["No moments survive from a start with parallel spins."]}, "run_times": {"relaxation_and_ground_state": ["The learned potential PET-MAD, first guess at the structure, which DFT may not use (5 atoms): 12 s on 4 vCPUs (AMD EPYC).", "Our DFT code, r²SCAN single point, 4 runs (5 atoms): from 7 s (75 k-points, spin-polarised) to 13 s (256 k-points, spin-polarised, light settings) on 4 vCPUs (AMD EPYC), summing to 41 s.", "Our DFT code, r²SCAN relaxation (5 atoms, 400 k-points, 4 steps): 15 s on 4 vCPUs (AMD EPYC).", "Our DFT code, r²SCAN relaxation (5 atoms, 800 k-points, 5 steps): 15 s on 16 vCPUs (AMD EPYC).", "Our DFT code, r²SCAN single point with band energies (5 atoms, 400 k-points, bands at 153 k-points): 23 s on 4 vCPUs (AMD EPYC).", "Our DFT code, r²SCAN single point with density of states (5 atoms, 147 k-points, 1,176-point k-mesh for the density of states): 22 s on 4 vCPUs (AMD EPYC).", "Our DFT code, r²SCAN+SOC single point with density of states (5 atoms, 147 k-points, 1,176-point k-mesh for the density of states): 20 s on 16 vCPUs (AMD EPYC).", "Together these used 17 vCPU-minutes."]}}